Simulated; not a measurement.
{"formula": "La3YSc4O12", "space_group": "Pm", "property": "large polarons", "method": {"name": "r²SCAN, by Fröhlich's model and Feynman's solution of it, from the band masses, the Born charges and the vibrations at Γ", "program": "dft", "known_error": "In our tests on six simple semiconductors and halides, the electrons' coupling lay within 20% of the value that follows from measurements in five (listed by Devreese, arXiv:cond-mat/0004497) and was half of it in CuCl (whose measured phonon we took from memory), and holes, edges of d or f bands and compounds of Pb, Bi or Po weren't tested."}, "notes": ["Masses are in electron masses, at the polar phonons' energy from each band edge, and α is the Fröhlich coupling. The model leaves out short-range forces, which can trap a carrier whatever its α.", "Here k is in the reciprocal vectors of the cell that is given.", "The remaining notes are on the crystal's structure and ground state.", "The gap in r²SCAN is typically 20 to 30% too narrow, by our tests."], "values": {"electron_frohlich_coupling": 3.36, "electron_polaron_binding_meV": 245, "electron_polaron_mass_m_e": 3.7, "hole_frohlich_coupling": null, "hole_polaron_binding_meV": null, "hole_polaron_mass_m_e": null, "mean_longitudinal_polar_phonon_meV": 70}, "structure": {"cell": {"a": 5.615, "b": 8.053, "c": 5.783, "beta": 90.09}, "sites": [["La", "1a", 0, 0, 0], ["La", "1a", 0.4758, 0, 0.4926], ["La", "1b", 0.4996, 0.5, 0.5888], ["Y", "1b", 0.9705, 0.5, 0.101], ["Sc", "2c", 0.4875, 0.2546, 0.0416], ["Sc", "2c", 0.9912, 0.2534, 0.5444], ["O", "1a", 0.5857, 0, 0.07], ["O", "1a", 0.8922, 0, 0.5778], ["O", "1b", 0.0897, 0.5, 0.4876], ["O", "1b", 0.3607, 0.5, 0.008], ["O", "2c", 0.1942, 0.1965, 0.2468], ["O", "2c", 0.2945, 0.2012, 0.7395], ["O", "2c", 0.6984, 0.308, 0.3333], ["O", "2c", 0.7962, 0.3144, 0.8484]], "relaxed_in": "r²SCAN", "starting_structure": "a calculated one from the Materials Project"}, "ground_state": {"method": "r²SCAN", "program": "dft", "energy_above_hull_meV_per_atom": 13, "magnetic_order": "none"}, "notes_on_the_results": {"notes": ["ε∞ is 4.56 and ε₀ is 28.6, and 1/ε∞ − 1/ε₀, as a mean over directions, is 0.184. The longitudinal polar modes that screen most lie between 43 and 82 meV.", "Electrons, at Γ: the conductivity mass is 1.7, and α uses ⟨√m⟩² = 1.6. Summed over the polar modes, α is 3.36, and with a mean phonon of 70 meV the length √(ħ/2mω) is 5.8 Å. The polaron is bound by 245 meV, and its mass is 3.7. By direction and band, the masses run from about 1.1 to 3.9 or more, so one mass stands for them only roughly. So heavy a carrier, with so short a length, may really be a small polaron, which this model doesn't describe.", "Holes, at Γ: the conductivity mass is 3.3, and α uses ⟨√m⟩² = 2.9, over 2 bands. Summed over the polar modes, α is 4.41, and with a mean phonon of 70 meV the length √(ħ/2mω) is 4.4 Å. The polaron is bound by 329 meV, and its mass is 16. With the band's anisotropy, the coupling adds to the polaron's mass, to first order, as α = 6.04 would in a round band. The bands' mixing, which is left out, would make the polaron heavier. By direction and band, the masses run from about 0.48 to 22 or more, so one mass stands for them only roughly. The polaron's mass is unsure, since at so strong a coupling it rises steeply with any error in α, and the carrier may trap itself. The conductivity mass and the polaron's mass are unsure, since they depend on how the band is interpolated and averaged between the calculated directions. None of these numbers for the holes counts as a value, since in some directions their band turns back short of the energy at which its mass is fitted, so that the fitted masses jump from one direction to the next, and since in r²SCAN another valley at a point near k = (0.24, 0, 0.12), or a flat stretch of the band, lies within 0.05 eV of their edge, and the model leaves that out.", "Each band within 0.12 eV of an edge is calculated out to 0.4 Å⁻¹ from it, and interpolated smoothly between the calculated directions. The conductivity mass is from the carriers' mean squared speed in those bands, by Boltzmann's weights. Their kT is set to two fifths of the phonons' energy, so that a parabolic band's current would be carried at that energy.", "For the coupling and the range of masses, a band is taken as a parabola in each direction, which understates α and the polaron's mass where it flattens further out. Where it doesn't reach the phonons' energy, the parabola is fitted where it comes nearest to that, and is rough. In the coupling, a split-off band counts by its Boltzmann factor at 300 K, or is left out if it's over 0.04 eV away and flat in some direction. A polaron's mass is the conductivity mass times the factor that Feynman's whole solution gives for the ellipsoid that best fits its band."]}, "run_times": {"this_property": ["r²SCAN DFPT Γ-point phonons, permittivity and Born charges with their ground state (20 atoms, 36 k-points, further k-points of its own for the field's response): 4.0 min on 4 vCPUs (Intel Xeon).", "r²SCAN single point with band energies, 2 runs (20 atoms, 36 k-points): 13 s (bands at 44 k-points) and 22 s (bands at 105 k-points) on 16 vCPUs (AMD EPYC).", "r²SCAN single point with band energies, 3 runs (20 atoms, 36 k-points): from 15 s (bands at 6 k-points) to 25 s (bands at 29 k-points) on 4 vCPUs (AMD EPYC), summing to 59 s.", "Together these used 29 vCPU-minutes."]}}